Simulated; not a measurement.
{"formula": "Al2O3", "space_group": "Pna2_1", "property": "Seebeck coefficient against doping and temperature", "of": {"carriers": "holes"}, "method": {"name": "Boltzmann equation at a constant relaxation time, on r²SCAN's bands with spin–orbit coupling", "program": "The DFT code and BoltzTraP2 26.3.1", "known_error": "In our only tests with gaps over 1 eV in r²SCAN, on three oxides and TiCoSb, whose gaps reach 2.2 eV, it fell short of all 14 measured coefficients, typically by a third. Our checks add no k-points between the lines that a note describes, so a value can occasionally be off by several times what they show, above all where many bands cross near an edge, as in a supercell."}, "notes": ["Each mass is that of one parabolic band with as many holes and the same conductivity or Seebeck coefficient.", "The values without an axis are for grains of all orientations side by side.", "While one sign of carrier conducts, the coefficient depends on how the relaxation time changes with energy, and not on its length. The second set of values has scattering in proportion to the density of states, which in doped crystals missed measurements by more, nearly always falling short, and sometimes had the wrong sign.", "Doping only moves the Fermi level in the static crystal's bands, which is crude at 10²¹ per cm³. Phonon drag and polarons are left out, and whether the crystal can be so doped or so heated isn't calculated.", "The remaining notes are on the crystal's structure and ground state.", "A real form can lie above another if it is made at high pressure or temperature. DFT can also misrank two forms, as r²SCAN puts rutile above anatase, and hcp Co above bcc.", "The gap in r²SCAN is typically 20 to 30% too narrow, by our tests."], "caution": "Some of these results are doubtful; see the notes after them.", "values": {"net_doping_per_cm3": [1e+18, 1e+19, 1e+20, 1e+21], "seebeck_coefficient_microvolt_per_K": {"300 K": [795, 597, 400, 206], "600 K": [845, 646, 448, 249], "900 K": [872, 674, 475, 276]}, "seebeck_coefficient_with_scattering_by_density_of_states_microvolt_per_K": {"300 K": [725, 527, 332, 159], "600 K": [825, 627, 429, 236], "900 K": [880, 681, 483, 288]}, "seebeck_coefficient_by_axis_microvolt_per_K": {"a": {"300 K": [809, 610, 412, 216], "600 K": [837, 639, 440, 238], "900 K": [851, 653, 454, 253]}, "b": {"300 K": [790, 591, 396, 217], "600 K": [871, 672, 474, 277], "900 K": [891, 693, 494, 295]}, "c": {"300 K": [790, 592, 393, 194], "600 K": [834, 636, 437, 238], "900 K": [872, 673, 475, 277]}}, "conductivity_over_relaxation_time_1e18_per_ohm_m_s": {"300 K": [0.0032, 0.032, 0.32, 3.0], "600 K": [0.0023, 0.023, 0.23, 2.2], "900 K": [0.0018, 0.018, 0.18, 1.7]}, "conductivity_over_relaxation_time_by_axis_1e18_per_ohm_m_s": {"a": {"300 K": [0.0028, 0.028, 0.28, 2.7], "600 K": [0.002, 0.02, 0.2, 1.9], "900 K": [0.0015, 0.015, 0.15, 1.4]}, "b": {"300 K": [0.0023, 0.023, 0.22, 2.0], "600 K": [0.0018, 0.018, 0.18, 1.8], "900 K": [0.0016, 0.016, 0.16, 1.6]}, "c": {"300 K": [0.0045, 0.045, 0.45, 4.3], "600 K": [0.003, 0.03, 0.29, 2.8], "900 K": [0.0022, 0.022, 0.22, 2.1]}}, "fermi_level_below_the_valence_band_top_eV": {"300 K": [-0.17, -0.11, -0.05, 0.01], "600 K": [-0.41, -0.29, -0.17, -0.04], "900 K": [-0.65, -0.48, -0.3, -0.11]}, "conductivity_mass_in_electron_masses": {"300 K": [8.9, 8.9, 8.9, 9.4], "600 K": [12, 12, 12, 13], "900 K": [16, 16, 16, 17]}, "seebeck_mass_in_electron_masses": {"300 K": [10, 10, 10, 10], "600 K": [7.6, 7.6, 7.6, 7.2], "900 K": [6.2, 6.2, 6.2, 6.0]}, "highest_power_factor_over_relaxation_time_1e10_W_per_m_K2_s": {"300 K": 13, "600 K": 13, "900 K": 13}, "doping_at_that_power_factor_per_cm3": {"300 K": 1e+21, "600 K": 1e+21, "900 K": 1e+21}, "seebeck_coefficient_at_that_power_factor_microvolt_per_K": {"300 K": 206, "600 K": 249, "900 K": 276}, "gap_of_these_bands_eV": 5.99}, "structure": {"cell": {"a": 4.837, "b": 8.312, "c": 8.937}, "sites": [["Al", "4a", 0.1732, 0.0305, 0], ["Al", "4a", 0.1837, 0.66, 0.0098], ["Al", "4a", 0.1861, 0.346, 0.7881], ["Al", "4a", 0.177, 0.3476, 0.2007], ["O", "4a", 0.0204, 0.8243, 0.1288], ["O", "4a", 0.0216, 0.4881, 0.6353], ["O", "4a", 0.0186, 0.1685, 0.1411], ["O", "4a", 0.1567, 0.6686, 0.3742], ["O", "4a", 0.157, 0.999, 0.4054], ["O", "4a", 0.1567, 0.3388, 0.3997]], "relaxed_in": "r²SCAN", "starting_structure": "a measured one from the Crystallography Open Database"}, "ground_state": {"method": "r²SCAN", "program": "dft", "energy_above_hull_meV_per_atom": 25, "magnetic_order": "none"}, "notes_on_the_results": {"notes": ["The holes are so heavy that they may hop rather than move in bands, which the calculation assumes.", "The bands have a gap of 5.99 eV, against a gap of 5.99 eV without spin–orbit coupling.", "Within 0.3 eV of their top, the valence bands have maxima at Γ (one valley), at Γ (one valley, shared by 2 bands, 0.04 eV lower), at the zone-boundary point k = (0, 0, 0.5) (one valley, 0.09 eV lower), at the zone-boundary point k = (0.5, 0, 0) (one valley, 0.20 eV lower) and further off at other points. Here k is in the reciprocal axes of the conventional cell. Valleys with a barrier of under 15 meV between them count as one. Where two bands cross, the interpolation can make the crossing look like a valley.", "The sums count the calculated bands' states within 1.2 eV of the band edges, with BoltzTraP2's limit on the Fermi function's argument (fd._FD_XMAX) set to 60. For the second set, our script finds the mean squared velocity at each energy in bins of 0.005 meV, on up to eight randomly shifted k-meshes.", "BoltzTraP2 interpolated the bands from 246 k-points that symmetry leaves distinct, and misses further points near the edges by about 1 meV. The crystal's lattice planes lie up to 8.9 Å apart, so each k-point near a band edge was put on a line of 12 across the zone, at right angles to those planes. As a check, the sums were repeated with lines of half as many, and with a Fourier series that is smoother from one line to the next, each time with other random shifts. That changes the given tables of Seebeck coefficients and conductivities by 4% or less, with a coefficient's size taken as at least 86 μV/K and at most 500.", "The highest power factor is sought among the dopings of 10¹⁷ to 10²¹ per cm³ that give the coefficient the carriers' own sign, and leave the Fermi level within 0.5 eV of the gap. At 300, 600 and 900 K it is still rising at one of those limits.", "The remaining notes are on the crystal's structure and ground state.", "The crystal lies 25 meV per atom above another structure of this formula, a measured one (COD 2300448) in space group R-3c."]}, "run_times": {"this_property": ["r²SCAN+SOC single point with band energies, 4 runs (40 atoms, 24 k-points): from 44 s (bands at 28 k-points) to 3.7 min (bands at 170 k-points) on 16 vCPUs, summing to 6.4 min.", "BoltzTraP2, band interpolation and Boltzmann transport, 3 runs (40 atoms, 32 bands): from 34 s (176 irreducible k-points) to 35 s (246 irreducible k-points) on 4 vCPUs (AMD EPYC), summing to 1.7 min.", "BoltzTraP2, band interpolation and search for valleys (40 atoms, 32 bands, 82 irreducible k-points): 2 s on 4 vCPUs (AMD EPYC).", "Together these used 1.8 vCPU-hours."]}}